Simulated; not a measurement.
{"formula": "Tl4Pr3DyS8", "space_group": "R-3m", "property": "Bader charges", "method": {"name": "r²SCAN+rVV10, with Bader's analysis of the density", "program": "our DFT code", "known_error": "In our tests on ten compounds of lanthanides with 4f in the core, our DFT code's charge on the lanthanide was 0.03 to 0.08 e higher than VASP's, and no other element's differed by more."}, "notes": ["A Bader charge is not an oxidation state: in a salt it's usually smaller, and in an alloy it also counts how the atoms share the space.", "Our own script averages the atoms' charges, and gives any maximum of the density on a bond between two like atoms of a non-metal or metalloid to those atoms.", "The values leave out spin–orbit coupling.", "The remaining notes are on the crystal's structure and ground state.", "Pr and Dy are calculated as trivalent, with their 4f electrons held in the core, so those moments and levels are left out. Their PAW files are pslibrary's, regenerated with an added f projector that was set by agreement with VASP.", "The gap in r²SCAN+rVV10 is typically 20 to 30% too narrow, by our tests.", "The ground state's values with spin–orbit coupling are our DFT code's without it, plus the changes that VASP finds in r²SCAN, since our DFT code can't add it with our PAW files that hold 4f electrons in the core."], "values": {"mean_charges_e": {"Tl": 0.61, "Pr": 1.95, "Dy": 1.96, "S": -1.28}, "mean_basin_volumes_Å3": {"Tl": 30.4, "Pr": 19.8, "Dy": 16.1, "S": 30.4}}, "structure": {"cell": {"a": 8.268, "c": 22.296}, "sites": [["Tl", "3a", 0, 0, 0], ["Tl", "9e", 0.5, 0, 0], ["Pr", "9d", 0.5, 0, 0.5], ["Dy", "3b", 0, 0, 0.5], ["S", "6c", 0, 0, 0.2368], ["S", "18h", 0.1615, 0.8385, 0.5685]], "relaxed_in": "r²SCAN+rVV10", "starting_structure": "a calculated one from the Alexandria database"}, "ground_state": {"method": "r²SCAN+rVV10", "program": "our DFT code", "energy_above_hull_meV_per_atom": 6, "magnetic_order_without_4f_moments": "none"}, "run_times": {"this_property": ["Our DFT code, r²SCAN+rVV10 single point with Bader charges (16 atoms, 108 k-points): 24 s on 4 vCPUs (AMD EPYC)."]}}